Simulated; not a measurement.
{"formula": "Ba2U3S8", "space_group": "C2/m", "property": "Bader charges", "method": {"name": "r²SCAN+rVV10, with Bader's analysis of the density", "program": "our DFT code", "known_error": "In our tests on over 100 crystals, our DFT code's and VASP's mean charges of an element differed by 0.01 e in the median, and by about 0.3 e at most, in perchlorates, where our DFT code's match a calculation with all the electrons."}, "notes": ["A Bader charge is not an oxidation state: in a salt it's usually smaller, and in an alloy it also counts how the atoms share the space.", "Our own script averages the atoms' charges, and gives any maximum of the density on a bond between two like atoms of a non-metal or metalloid to those atoms.", "Electrons between the atoms, as in an electride, count as an atom's unless the density has a maximum there.", "The values leave out spin–orbit coupling.", "The remaining notes are on the crystal's structure and ground state.", "A partly filled 5f shell has several states in r²SCAN, and a calculation can end in one that is up to 0.1 eV per atom above the lowest, with another gap and another ranking of the magnetic orders.", "The ground state's moments on uranium are the spins alone, without the orbital moments that spin–orbit coupling brings. The real moments on uranium, and their order, may be quite different, or they may vanish.", "r²SCAN puts the filled 5f levels of uranium too high and the empty ones too low, which can close a gap, and then makes its magnetic order unreliable.", "r²SCAN+rVV10 can give a metal moments that are too large, or that the real one lacks, and can choose the wrong order."], "caution": "The crystal's structure or ground state is in some doubt; see the notes after the results.", "structure": {"cell": {"a": 14.746, "b": 8.241, "c": 6.979, "beta": 110.07}, "sites": [["Ba", "4i", 0.2755, 0, 0.8395], ["U", "2a", 0, 0, 0], ["U", "4h", 0, 0.2581, 0.5], ["S", "4i", 0.1013, 0, 0.41], ["S", "4i", 0.3877, 0, 0.5348], ["S", "8j", 0.1078, 0.2208, 0.8966]], "relaxed_in": "r²SCAN+rVV10", "starting_structure": "a calculated one from the Alexandria database"}, "values": {"mean_charges_e": {"Ba": 1.54, "U": 2.11, "S": -1.18}, "mean_basin_volumes_Å3": {"Ba": 29.1, "U": 19.9, "S": 34.4}}, "ground_state": {"method": "r²SCAN+rVV10", "program": "our DFT code", "energy_above_hull_meV_per_atom": 87, "magnetic_order": "ferromagnetic", "kind_of_order_is_decided_in_this_method": false}, "notes_on_the_results": {"notes": ["The remaining notes are on the crystal's structure and ground state.", "The magnetic order is undecided, since the lowest states are too close to rank with confidence."]}, "run_times": {"this_property": ["Our DFT code, r²SCAN+rVV10 single point with Bader charges (13 atoms, 216 k-points, spin-polarised): 2.9 min on 16 vCPUs (Intel Xeon)."]}}